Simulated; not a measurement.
{"formula": "Ta2RuSi2", "space_group": "P4/mbm", "property": "plasma frequency and Fermi velocity", "method": {"name": "r²SCAN", "program": "The DFT code and BoltzTraP2 26.3.1", "known_error": "In our tests on 28 metals, its plasma frequencies missed the measured ones by 13% in the median and were mostly too high, most of all in the magnets Fe and FeSn, at 1.7 and 2.6 times the measured."}, "notes": ["BoltzTraP2 interpolated the bands from 150 irreducible k-points. The sums over the Fermi surface are at 300 K, without spin–orbit coupling. The plasma frequency is Drude's, unscreened. All electrons are taken to have one mean free path λ, which isn't calculated. Correlations that make electrons heavier are left out."], "caution": "Some of these results are doubtful; see the notes after them.", "values": {"plasma_frequency_eV": 1.26, "rms_fermi_velocity_1e5_m_per_s": 2.63, "resistivity_times_mean_free_path_1e-16_ohm_m2": 85.8, "lowest_plasma_frequency_eV": 1.26, "highest_plasma_frequency_eV": 1.28, "resistivity_times_mean_free_path_along_best_axis_1e-16_ohm_m2": 78.1, "resistivity_times_mean_free_path_along_worst_axis_1e-16_ohm_m2": 90.2}, "structure": {"cell": {"a": 6.058, "c": 4.071}, "sites": [["Ta", "4g", 0.1604, 0.6604, 0], ["Ru", "2b", 0, 0, 0.5], ["Si", "4h", 0.362, 0.862, 0.5]], "relaxed_in": "r²SCAN", "starting_structure": "a calculated one from the Alexandria database"}, "ground_state": {"method": "r²SCAN", "program": "dft", "energy_above_hull_meV_per_atom": 72, "magnetic_order": "none"}, "notes_on_the_results": {"notes": ["The plasma frequency is 1.26 eV in the ab plane and 1.28 along c, with a root mean square of 1.26. On their own k-mesh, these sums have 0.13 states per eV and atom at the Fermi level.", "The resistivity times λ is 90.2 × 10⁻¹⁶ Ω m² in the ab plane and 78.1 along c, with a harmonic mean of 85.8.", "In this method it has few carriers, whose number rests on a slight overlap of the bands, so these figures are only rough."]}, "run_times": {"this_property": ["r²SCAN single point with band energies (10 atoms, 300 k-points, bands at 64 k-points): 13 s on 4 vCPUs (AMD EPYC).", "r²SCAN single point with band energies, 2 runs (10 atoms, 300 k-points): 8 s (bands at 150 k-points) and 10 s (bands at 320 k-points) on 16 vCPUs (AMD EPYC).", "BoltzTraP2, band interpolation and Boltzmann transport, 2 runs (10 atoms, 4 bands): 3 s (64 irreducible k-points) and 3 s (150 irreducible k-points) on 4 vCPUs (AMD EPYC).", "Together these used 6.1 vCPU-minutes."]}}